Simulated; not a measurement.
{"formula": "CaMnP2O7", "space_group": "P-1", "property": "band gap", "method": {"name": "HSE06, without phonons or spin–orbit coupling", "program": "dft"}, "notes": ["Whether the gap is direct is judged in the zone of the magnetic cell, which is twice as large as the crystal's primitive cell and folds its bands.", "Excitations within a partly filled d shell can absorb light far below this gap.", "The remaining notes are on the crystal's structure and ground state.", "r²SCAN+U can choose the wrong magnetic order, or give one to a crystal that really has none."], "caution": "The crystal's structure or ground state is in some doubt; see the notes after the results.", "structure": {"cell": {"a": 6.633, "b": 6.605, "c": 6.549, "alpha": 83.14, "beta": 87.26, "gamma": 66.01}, "sites": [["Ca", "2i", 0.1869, 0.264, 0.371], ["Mn", "2i", 0.2329, 0.8952, 0.8499], ["P", "2i", 0.26, 0.7645, 0.3545], ["P", "2i", 0.3181, 0.3642, 0.8678], ["O", "2i", 0.1388, 0.945, 0.1788], ["O", "2i", 0.1427, 0.6184, 0.4337], ["O", "2i", 0.1439, 0.6007, 0.8678], ["O", "2i", 0.2583, 0.2099, 0.7543], ["O", "2i", 0.3109, 0.8816, 0.5201], ["O", "2i", 0.4141, 0.2575, 0.081], ["O", "2i", 0.4836, 0.5983, 0.263]], "relaxed_in": "r²SCAN+U (U = 1.7 eV on Mn)", "starting_structure": "a calculated one from the Materials Project"}, "values": {"band_gap_eV": 5.8, "gap_type": "direct", "least_direct_gap_eV": 5.8, "sizes_of_the_largest_moments_within_atomic_spheres_μB": {"Mn": 4.31}}, "ground_state": {"method": "r²SCAN+U", "program": "dft", "energy_above_hull_meV_per_atom": 0, "band_gap_eV": 4.76, "magnetic_order": "antiferromagnetic"}, "notes_on_the_results": {"notes": ["The remaining notes are on the crystal's structure and ground state.", "The crystal's relaxation moved far from the starting structure."], "on_the_method": {"known_error": "We have no test on such salts of divalent manganese, and in our tests on ten ionic halides without moments, to which it gave 4 to 6 eV, HSE06 was 1.1 to 2.6 eV narrower than the measured band gap."}}, "run_times": {"this_property": ["HSE06 single point with band energies (44 atoms, 12 k-points, bands at 7 k-points, spin-polarised): 72 s on 16 vCPUs (AMD EPYC)."]}}